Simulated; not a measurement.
{"film": "hydrogenated amorphous carbon (a-C:H) with 36% H", "guest": "Rb", "method": "Plane-wave PAW DFT in our DFT code, at Γ, in fixed periodic cells with one added atom of the guest. Many starts were proposed by a learned potential, and r²SCAN found every structure here, with a cutoff of 330 eV, coarse grids and a held total spin. Energies are single points at those structures, with a free spin and the program's search for lower electronic states, in r²SCAN, r²SCAN+rVV10 and PBEsol at 570 eV, and in HSE06 and DD-PBE0 at 510 eV. (The cutoffs are smooth, and the program's warnings quote their upper ends, 10% higher.) Another method may prefer another site, spin or path than r²SCAN's. DD-PBE0 is PBE0 with 1/ε∞ of exact exchange, here 0.27. A full shell with a wide gap was tested for a magnetic state only in r²SCAN. There is no spin–orbit coupling, and no thermal or zero-point term. A cell's highest filled and lowest empty Kohn–Sham levels are given where they lie at the guest, shifted for its images, which can put them outside the gap.", "cells": "The film is modelled by 5 periodic cells, with no surface, which were chosen from 12 for a low energy and a wide gap. Each was built from chosen groups, with no dangling bond, by Wooten, Winer and Weaire's bond switching on our own rough springs, at a chosen 1.75 g/cm³, so its chemistry is assumed, and a deposited film has more defects. The learned potential PET-MAD-S 1.6 then relaxed each, with or without a brief anneal, and kept whichever of 20 or more local disturbances lowered it, and r²SCAN+rVV10 relaxed it to zero stress. This record uses 2 of them.", "check_against_measurements": "We found no measured energy of solution or charge level to check these against. Ten ions' bonds in silica, two silicate glasses and As₂Se₃ were a mean of 3.7% from those in X-ray absorption, and mostly too long, which missed our mark of 3%. The measured ions have compensating charges nearby, which these lack, and six are in a glass of another composition.", "known_errors": "Cells scatter by a median 0.14 eV, and in 10 trials another seed's first search moved the stablest energy by a mean of 0.15 eV (each about 6% of a typical one), and at worst by 0.65 eV. In cells four times as large, 9 energies at charge +1 moved by a mean of 0.02 eV (about 1%), 16 at +2 by 0.10 eV (2%), and 10 at higher charges by 0.25 eV (5%), and at worst by 0.53 eV. About a tenth of charged sites have a potential that is centred away from the guest, and can be further off. VASP's r²SCAN, at the same structures, differed from 21 energies of solution by a mean of 0.04 eV (1.5%). A search twice as hard found a site over 0.1 eV lower for 16 of 81 charges, and ended that much higher for 3. Real films have rarer and deeper sites, and other defects, than a few small cells do, and their density may differ.", "film_alone": {"atoms_in_a_cell": {"C": 96, "H": 54}, "density_g_per_cm3": 1.75, "r²SCAN_permittivity_at_Γ_as_a_median_of_three_cells": {"static": 3.82, "optical": 3.73}, "gap_at_Γ_eV": {"r²SCAN": 2.42, "r²SCAN+rVV10": 2.41, "PBEsol": 2.22, "HSE06": 3.15, "DD-PBE0": 4.03}}, "definitions": "An energy of solution is that of moving one atom from its own crystal (bcc Rb, relaxed in each semilocal method on a dense mesh), or from the vacuum, to the lowest site found in a cell. Any electrons go to or from the middle of that method's gap. A real contact sets another Fermi level, and each eV higher adds the charge × 1 eV, so a negative energy needn't mean that the metal dissolves. A charge is the whole cell's, and needn't be the guest's oxidation state. Its images are corrected by Kumagai and Oba's scheme. Charges from 0 to +1 were tried. A learned potential relaxed over 100 starts in a cell, in its voids and its bonds, and at each charge r²SCAN relaxed the lowest few and some others. The guest replaces no atom, so a slow reaction with the film could end lower. A charge has values only if r²SCAN leaves no loose electron, hole or spin in the film in at least half of the cells, though the film's own bonds may take up or give a pair of electrons. A level under 0 or over the gap lies in a band. Two of the film's atoms count as bonded up to 0.33 Å over their covalent radii's sum, unless both are Si, Ge, B or P and they share two or more N, O or C neighbours. A bond is listed as broken or made only if their distance also changes by over 0.5 Å, and a metal's contacts with metals, Si or Ge aren't listed.", "stablest_charge_at_mid-gap": {"r²SCAN": "+1", "r²SCAN+rVV10": "+1", "PBEsol": "+1", "HSE06": "+1", "DD-PBE0": "+1"}, "its_mean_energy_of_solution_eV": {"from_its_crystal": {"r²SCAN": -0.53, "r²SCAN+rVV10": -0.79, "PBEsol": -0.36}, "from_the_free_atom": {"r²SCAN": -1.28, "r²SCAN+rVV10": -1.62, "PBEsol": -1.19, "HSE06": -0.96, "DD-PBE0": -0.99}}, "references'_moments_μB": {"the_free_atom": 1.0}, "mean_charge_levels_over_the_valence_edge_eV": {"r²SCAN": {"+1/0": 1.69}, "r²SCAN+rVV10": {"+1/0": 1.67}, "PBEsol": {"+1/0": 1.59}, "HSE06": {"+1/0": 2.16}, "DD-PBE0": {"+1/0": 2.61}}, "methods_agree_on": {"the_stablest_charge": true, "the_sign_from_its_crystal": true, "the_sign_from_the_free_atom": true}, "by_charge": {"0": {"mean_from_its_crystal_eV": {"r²SCAN": -0.05, "r²SCAN+rVV10": -0.32, "PBEsol": 0.12}, "mean_from_the_free_atom_eV": {"r²SCAN": -0.8, "r²SCAN+rVV10": -1.15, "PBEsol": -0.72, "HSE06": -0.38, "DD-PBE0": -0.39}, "r²SCAN_lowest_sites": {"cell 1": {"from_its_crystal_eV": 0.36, "film's_bonds_changed": {"broken": {"C–H": 1}, "made": {"C–H": 1}}, "neighbours_Å": "H 2.65, H 2.72, H 2.80, H 2.81, H 2.81, H 2.85, H 2.85, C 3.04, H 3.06, C 3.13, C 3.17", "guest's_Bader_charge_e": 0.83, "cell's_moment_μB": 1.0, "guest's_Hirshfeld_moment_μB": 0.04, "highest_filled_level": {"over_the_film's_valence_edge_eV": 2.36, "share_on_the_guest": 0.02}, "atoms_within_3.6_Å_of_the_guest_xyz": "H -1.36 1.53 -1.68; H -1.90 -1.24 -1.49; H 2.22 -1.35 1.05; H -0.49 -1.63 2.23; H 0.75 -0.40 -2.68; H -1.48 2.41 0.32; H 0.03 -2.76 0.72; H -0.81 -0.87 -2.79; C 0.74 0.36 2.93; H 0.42 2.28 1.99; C 0.08 1.50 2.67; H 0.16 1.38 -2.77; C -2.62 -0.33 1.68; C -2.39 1.17 -1.68; C -2.44 1.06 1.72; H 2.26 0.36 -2.26; C -2.50 2.09 0.63; C -1.85 -1.08 -2.57; C 2.71 -0.90 1.91; C 2.10 -0.08 2.77; C 1.79 -0.36 -2.96; C -3.12 1.53 -0.63; H 2.43 2.37 1.09"}, "cell 2": {"from_its_crystal_eV": -0.47, "film's_bonds_changed": {"broken": {"C–H": 1}, "made": {"C–H": 1}}, "neighbours_Å": "H 2.72, H 2.79, C 3.00, H 3.00, C 3.02, C 3.12", "guest's_Bader_charge_e": 0.85, "cell's_moment_μB": 1.0, "guest's_Hirshfeld_moment_μB": 0.01, "atoms_within_3.6_Å_of_the_guest_xyz": "H 1.04 -2.49 0.33; H -0.45 2.75 0.10; C -1.90 -2.06 1.07; H 0.85 2.13 -1.93; C -2.52 -1.67 -0.10; C -2.07 -1.08 2.03; C -2.75 0.04 1.47; C -3.11 -0.38 0.11; H -1.51 1.54 -2.34; H 2.64 -1.68 0.69; H -0.42 -3.04 -1.13; C 1.52 -1.66 2.56; H -0.02 0.41 3.48; C 0.36 -2.31 2.71; H 3.32 1.09 -0.78"}}}, "+1": {"mean_from_its_crystal_eV": {"r²SCAN": -0.53, "r²SCAN+rVV10": -0.79, "PBEsol": -0.36}, "mean_from_the_free_atom_eV": {"r²SCAN": -1.28, "r²SCAN+rVV10": -1.62, "PBEsol": -1.19, "HSE06": -0.96, "DD-PBE0": -0.99}, "r²SCAN_lowest_sites": {"cell 1": {"from_its_crystal_eV": -0.31, "charge_correction_in_that_eV": 0.57, "film's_bonds_changed": {"broken": {"C–H": 1}, "made": {"C–H": 1}}, "neighbours_Å": "H 2.69, H 2.69, H 2.71, H 2.75, H 2.80, H 2.83, H 2.99, C 3.10, C 3.42", "guest's_Bader_charge_e": 0.87, "cell's_moment_μB": 0, "atoms_within_3.6_Å_of_the_guest_xyz": "H 2.07 -1.28 1.14; H -1.52 1.60 -1.55; H 0.57 -0.31 -2.63; H -2.07 -1.14 -1.40; H -0.12 -2.67 0.82; H -0.68 -1.50 2.30; H -0.97 -0.77 -2.71; H -1.69 2.42 0.50; H 2.09 0.47 -2.19; H 0.00 1.48 -2.68; C 0.59 0.47 3.01; C -0.04 1.63 2.76; H 0.31 2.41 2.10; C -2.55 1.25 -1.58; C 1.63 -0.25 -2.88; C 2.55 -0.81 1.99; C -2.01 -0.98 -2.48; C -2.87 -0.17 1.85; C -2.66 1.15 1.84; C 1.94 0.01 2.84; H 2.25 2.47 1.17; C -2.74 2.17 0.73"}, "cell 2": {"from_its_crystal_eV": -0.76, "charge_correction_in_that_eV": 0.57, "film's_bonds_changed": {"broken": {"C–H": 1}, "made": {"C–H": 1}}, "neighbours_Å": "H 2.73, H 2.92, H 3.02, H 3.04, C 3.12, C 3.30", "guest's_Bader_charge_e": 0.88, "cell's_moment_μB": 0, "atoms_within_3.6_Å_of_the_guest_xyz": "H -0.83 2.47 0.81; H 1.48 0.54 -2.45; H 0.42 -2.48 1.67; H -1.49 -2.51 -0.84; C -2.69 -1.47 0.58; C -0.82 3.06 -0.11; H 3.18 -0.26 -0.06; C -1.96 -1.99 1.70; C -2.24 -0.03 -2.42; H 1.69 2.69 0.94; C -1.66 -1.09 2.68; H 2.69 -1.99 -0.31; C -2.52 -2.12 -0.81; H 0.83 -1.73 -2.86; H 3.09 1.34 -0.82; C -3.47 -0.34 0.88"}}}}, "doubts": ["Some of these results are doubtful; see the notes after them."], "notes_on_the_results": {"doubts": ["At charge 0 in cell 1, the film ends 0.65 eV lower in r²SCAN once the guest is taken out again, and that gain isn't counted.", "At charge 0 in cell 2, in r²SCAN, r²SCAN+rVV10 and PBEsol, an electron lies in the film, away from the guest.", "At charge 0 in cell 2, in HSE06 and DD-PBE0, much of the spin lies in the film, away from the guest.", "At charge 0 in cell 2, the film ends 0.69 eV lower in r²SCAN once the guest is taken out again, and that gain isn't counted.", "At charge +1 in cell 1, the film ends 0.65 eV lower in r²SCAN once the guest is taken out again, and that gain isn't counted.", "At charge +1 in cell 2, the film ends 0.69 eV lower in r²SCAN once the guest is taken out again, and that gain isn't counted."]}, "run_times": ["the guest's starting places, by geometry alone, 2 runs: 14 to 16 s each on 4 vCPUs (AMD EPYC 9755).", "relaxations with a learned potential, and not DFT, 8 runs (151 atoms): 9 to 53 s each on one shared H100.", "relaxations at each charge, in r²SCAN at the searches' cutoff, in our DFT code, 2 runs (151 atoms): 36 to 60 s each on one H100.", "single points in r²SCAN, then r²SCAN+rVV10, then PBEsol, with the search for lower states, in our DFT code, 6 runs (150 to 151 atoms): 64 to 194 s each on 8 vCPUs (AMD EPYC, AMD EPYC 9755).", "single points in HSE06, then DD-PBE0, with the search for lower states, in our DFT code, 2 runs (150 atoms): 14 s each on one H200.", "relaxations of the film with the guest taken out, in r²SCAN at the searches' cutoff, in our DFT code, 3 runs (150 atoms): 44 to 96 s each on 4 vCPUs (AMD EPYC 9755).", "single points in r²SCAN, with the search for lower states, in our DFT code, 3 runs (150 atoms): 131 to 173 s each on 8 vCPUs (AMD EPYC 9755).", "single points in HSE06, then DD-PBE0, with the search for lower states, in our DFT code, 4 runs (151 atoms): 14 to 29 s each on one H100.", "relaxations at each charge, in r²SCAN at the searches' cutoff, in our DFT code (151 atoms): 111 s on 4 vCPUs (AMD EPYC 9755).", "the free atom in r²SCAN, in our DFT code (1 atoms): 24 s on 8 vCPUs (AMD EPYC).", "the free atom in r²SCAN+rVV10, in our DFT code (1 atoms): 31 s on 8 vCPUs (AMD EPYC).", "the free atom in PBEsol, in our DFT code (1 atoms): 10 s on 8 vCPUs (AMD EPYC).", "the free atom in HSE06, in our DFT code (1 atoms): 27 s on 8 vCPUs (AMD EPYC).", "the free atom in DD-PBE0, in our DFT code (1 atoms): 44 s on 8 vCPUs (AMD EPYC 9755).", "the guest's own crystal, relaxed in r²SCAN, in our DFT code (1 atoms): 12 s on 8 vCPUs (AMD EPYC).", "the guest's own crystal, relaxed in r²SCAN+rVV10, in our DFT code (1 atoms): 15 s on 8 vCPUs (AMD EPYC).", "the guest's own crystal, relaxed in PBEsol, in our DFT code (1 atoms): 9 s on 8 vCPUs (AMD EPYC)."]}